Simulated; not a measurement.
{"series": "On amorphous AlF₃, one Al atom takes one NMe₂ after another", "what_changes": "their number", "about": "These values are gathered from the members' own records, and the series may have further members that aren't given here. A pair of members is compared in the methods that have both. The methods disagree on it if two put it in opposite orders, each by more than any stated margin, and it's otherwise too close to tell if one is within that margin. Signs are counted likewise. A percentage is null where the mean size is within the margin. Agreement between methods doesn't show that they're right.", "quantities": [{"quantity": "the energy to take up the last ligand from its acid, in eV", "methods_and_checks": ["A model of a step in thermal atomic layer etching. Materials and reagents are varied systematically, so this pair needn't be a known or workable etch. Each value is the energy of its equation's right side less the left, so a large positive one is a very unfavourable step. What isn't in square brackets is a gas. Each gas is the one written molecule, though some would condense or form dimers, as those of Al and Ga do strongly. Plane-wave PAW DFT, with no zero-point terms. Learned potentials proposed the structures, r²SCAN+rVV10 converged them, and any other method is a single point on those. RPBE has no dispersion term, so can put a state that dispersion binds, as it does a large adsorbed molecule, far too high. This sort missed our check against the temperatures at which chlorosilanes and TiCl₄ begin to etch fluoride powders, which tests only an order. Over 17 cases, the energy of an atom's whole removal from one flat face in r²SCAN+rVV10 put 28 of 38 like pairs (74%) in the measured order, where the mark was 75% and chance gives 50%. Those cases rest on seven slabs, and no other ligand or sort of surface was tested. With two or more ligands on the atom, one search alone can miss a far lower form. "], "members": [{"member": "1", "note": "[surface] + HNMe₂ → [Al with 1 NMe₂] + HF. NMe₂ is dimethylamide. Its own record lists a doubt.", "r²SCAN+rVV10": 0.96, "HSE06-D3(BJ)": 0.88, "rev-vdW-DF2": 0.92, "RPBE": 1.56, "ωB97M-V": 0.87}, {"member": "2", "note": "[Al with 1 NMe₂] + HNMe₂ → [Al with 2 NMe₂] + HF. With 2 NMe₂, 1 of the surface's own F has gone to a new site, and that state's energy includes this, on which the methods can differ much. NMe₂ is dimethylamide. Its own record lists a doubt.", "r²SCAN+rVV10": 0.71, "HSE06-D3(BJ)": 0.6, "rev-vdW-DF2": 0.71, "RPBE": 1.44, "ωB97M-V": 0.62}, {"member": "3", "note": "[Al with 2 NMe₂] + HNMe₂ → [Al with 3 NMe₂] + HF. With 2 NMe₂, 1 of the surface's own F has gone to a new site, and that state's energy includes this, on which the methods can differ much. With 3 NMe₂, 1 of the surface's own F has gone to a new site, and that state's energy includes this, on which the methods can differ much. NMe₂ is dimethylamide. Its own record lists a doubt.", "r²SCAN+rVV10": 1.59, "HSE06-D3(BJ)": 1.42, "rev-vdW-DF2": 1.35, "RPBE": 1.38, "ωB97M-V": 1.48}], "agreement": {"margin": 0.03, "all methods but RPBE": {"on_each_member's_sign": {"agree": 3, "disagree": 0}, "on_each_pair's_order": {"agree": 3, "disagree": 0}}, "all methods": {"on_each_member's_sign": {"agree": 3, "disagree": 0}, "on_each_pair's_order": {"agree": 1, "disagree": 2}}, "HSE06-D3(BJ) against r²SCAN+rVV10": {"on_each_member's_sign": {"agree": 3, "disagree": 0}, "on_each_pair's_order": {"agree": 3, "disagree": 0}, "mean_difference": -0.12, "mean_absolute_difference_as_percent_of_the_mean_size": 11.0, "mean_absolute_difference_in_changes_between_members_as_percent_of_their_mean_size": 10.2}, "rev-vdW-DF2 against r²SCAN+rVV10": {"on_each_member's_sign": {"agree": 3, "disagree": 0}, "on_each_pair's_order": {"agree": 3, "disagree": 0}, "mean_difference": -0.0933, "mean_absolute_difference_as_percent_of_the_mean_size": 8.6, "mean_absolute_difference_in_changes_between_members_as_percent_of_their_mean_size": 27.3}, "ωB97M-V against r²SCAN+rVV10": {"on_each_member's_sign": {"agree": 3, "disagree": 0}, "on_each_pair's_order": {"agree": 3, "disagree": 0}, "mean_difference": -0.0967, "mean_absolute_difference_as_percent_of_the_mean_size": 8.9, "mean_absolute_difference_in_changes_between_members_as_percent_of_their_mean_size": 2.3}, "RPBE against r²SCAN+rVV10": {"on_each_member's_sign": {"agree": 3, "disagree": 0}, "on_each_pair's_order": {"agree": 1, "disagree": 2}, "mean_difference": 0.373, "mean_absolute_difference_as_percent_of_the_mean_size": 47.2, "mean_absolute_difference_in_changes_between_members_as_percent_of_their_mean_size": 106.8}}}, {"quantity": "the energy for the atom to leave with its ligands, in eV", "methods_and_checks": ["A model of a step in thermal atomic layer etching. Materials and reagents are varied systematically, so this pair needn't be a known or workable etch. Each value is the energy of its equation's right side less the left, so a large positive one is a very unfavourable step. What isn't in square brackets is a gas. Each gas is the one written molecule, though some would condense or form dimers, as those of Al and Ga do strongly. Plane-wave PAW DFT, with no zero-point terms. Learned potentials proposed the structures, r²SCAN+rVV10 converged them, and any other method is a single point on those. RPBE has no dispersion term, so can put a state that dispersion binds, as it does a large adsorbed molecule, far too high. This sort missed our check against the temperatures at which chlorosilanes and TiCl₄ begin to etch fluoride powders, which tests only an order. Over 17 cases, the energy of an atom's whole removal from one flat face in r²SCAN+rVV10 put 28 of 38 like pairs (74%) in the measured order, where the mark was 75% and chance gives 50%. Those cases rest on seven slabs, and no other ligand or sort of surface was tested. With two or more ligands on the atom, one search alone can miss a far lower form. "], "members": [{"member": "1", "note": "[Al with 1 NMe₂] → [vacancy] + AlF₂(NMe₂). Its own record lists a doubt.", "r²SCAN+rVV10": 4.32, "HSE06-D3(BJ)": 3.88, "rev-vdW-DF2": 3.61, "RPBE": 1.79, "ωB97M-V": 4.2}, {"member": "2", "note": "[Al with 2 NMe₂] → [vacancy] + AlF(NMe₂)₂. With 2 NMe₂, 1 of the surface's own F has gone to a new site, and that state's energy includes this, on which the methods can differ much. Its own record lists a doubt.", "r²SCAN+rVV10": 4.73, "HSE06-D3(BJ)": 4.33, "rev-vdW-DF2": 3.97, "RPBE": 1.53, "ωB97M-V": 4.67}, {"member": "3", "note": "[Al with 3 NMe₂] → [vacancy] + Al(NMe₂)₃. With 3 NMe₂, 1 of the surface's own F has gone to a new site, and that state's energy includes this, on which the methods can differ much. Its own record lists a doubt.", "r²SCAN+rVV10": 4.3, "HSE06-D3(BJ)": 4.0, "rev-vdW-DF2": 3.74, "RPBE": 1.44, "ωB97M-V": 4.31}], "agreement": {"margin": 0.03, "all methods but RPBE": {"on_each_member's_sign": {"agree": 3, "disagree": 0}, "on_each_pair's_order": {"agree": 2, "disagree": 0, "too_close_to_tell": 1}}, "all methods": {"on_each_member's_sign": {"agree": 3, "disagree": 0}, "on_each_pair's_order": {"agree": 1, "disagree": 2}}, "HSE06-D3(BJ) against r²SCAN+rVV10": {"on_each_member's_sign": {"agree": 3, "disagree": 0}, "on_each_pair's_order": {"agree": 2, "disagree": 0, "too_close_to_tell": 1}, "mean_difference": -0.38, "mean_absolute_difference_as_percent_of_the_mean_size": 8.5, "mean_absolute_difference_in_changes_between_members_as_percent_of_their_mean_size": 32.6}, "rev-vdW-DF2 against r²SCAN+rVV10": {"on_each_member's_sign": {"agree": 3, "disagree": 0}, "on_each_pair's_order": {"agree": 2, "disagree": 0, "too_close_to_tell": 1}, "mean_difference": -0.677, "mean_absolute_difference_as_percent_of_the_mean_size": 15.2, "mean_absolute_difference_in_changes_between_members_as_percent_of_their_mean_size": 46.5}, "ωB97M-V against r²SCAN+rVV10": {"on_each_member's_sign": {"agree": 3, "disagree": 0}, "on_each_pair's_order": {"agree": 2, "disagree": 0, "too_close_to_tell": 1}, "mean_difference": -0.0567, "mean_absolute_difference_as_percent_of_the_mean_size": 1.4, "mean_absolute_difference_in_changes_between_members_as_percent_of_their_mean_size": 30.2}, "RPBE against r²SCAN+rVV10": {"on_each_member's_sign": {"agree": 3, "disagree": 0}, "on_each_pair's_order": {"agree": 1, "disagree": 1, "too_close_to_tell": 1}, "mean_difference": -2.86, "mean_absolute_difference_as_percent_of_the_mean_size": 64.3, "mean_absolute_difference_in_changes_between_members_as_percent_of_their_mean_size": 155.8}}}, {"quantity": "the energy of the whole removal from this site, in eV", "methods_and_checks": ["A model of a step in thermal atomic layer etching. Materials and reagents are varied systematically, so this pair needn't be a known or workable etch. Each value is the energy of its equation's right side less the left, so a large positive one is a very unfavourable step. What isn't in square brackets is a gas. Each gas is the one written molecule, though some would condense or form dimers, as those of Al and Ga do strongly. Plane-wave PAW DFT, with no zero-point terms. Learned potentials proposed the structures, r²SCAN+rVV10 converged them, and any other method is a single point on those. RPBE has no dispersion term, so can put a state that dispersion binds, as it does a large adsorbed molecule, far too high. This sort missed our check against the temperatures at which chlorosilanes and TiCl₄ begin to etch fluoride powders, which tests only an order. Over 17 cases, the energy of an atom's whole removal from one flat face in r²SCAN+rVV10 put 28 of 38 like pairs (74%) in the measured order, where the mark was 75% and chance gives 50%. Those cases rest on seven slabs, and no other ligand or sort of surface was tested. With two or more ligands on the atom, one search alone can miss a far lower form. "], "members": [{"member": "1", "note": "[surface] + HNMe₂ → [vacancy] + AlF₂(NMe₂) + HF. Its own record lists a doubt.", "r²SCAN+rVV10": 5.28, "HSE06-D3(BJ)": 4.76, "rev-vdW-DF2": 4.53, "RPBE": 3.35, "ωB97M-V": 5.06}, {"member": "2", "note": "[surface] + 2 HNMe₂ → [vacancy] + AlF(NMe₂)₂ + 2 HF. Its own record lists a doubt.", "r²SCAN+rVV10": 6.4, "HSE06-D3(BJ)": 5.81, "rev-vdW-DF2": 5.6, "RPBE": 4.53, "ωB97M-V": 6.15}, {"member": "3", "note": "[surface] + 3 HNMe₂ → [vacancy] + Al(NMe₂)₃ + 3 HF. Its own record lists a doubt.", "r²SCAN+rVV10": 7.57, "HSE06-D3(BJ)": 6.91, "rev-vdW-DF2": 6.71, "RPBE": 5.82, "ωB97M-V": 7.28}], "agreement": {"margin": 0.03, "all methods but RPBE": {"on_each_member's_sign": {"agree": 3, "disagree": 0}, "on_each_pair's_order": {"agree": 3, "disagree": 0}}, "all methods": {"on_each_member's_sign": {"agree": 3, "disagree": 0}, "on_each_pair's_order": {"agree": 3, "disagree": 0}}, "HSE06-D3(BJ) against r²SCAN+rVV10": {"on_each_member's_sign": {"agree": 3, "disagree": 0}, "on_each_pair's_order": {"agree": 3, "disagree": 0}, "mean_difference": -0.59, "mean_absolute_difference_as_percent_of_the_mean_size": 9.2, "mean_absolute_difference_in_changes_between_members_as_percent_of_their_mean_size": 6.1}, "rev-vdW-DF2 against r²SCAN+rVV10": {"on_each_member's_sign": {"agree": 3, "disagree": 0}, "on_each_pair's_order": {"agree": 3, "disagree": 0}, "mean_difference": -0.803, "mean_absolute_difference_as_percent_of_the_mean_size": 12.5, "mean_absolute_difference_in_changes_between_members_as_percent_of_their_mean_size": 4.8}, "ωB97M-V against r²SCAN+rVV10": {"on_each_member's_sign": {"agree": 3, "disagree": 0}, "on_each_pair's_order": {"agree": 3, "disagree": 0}, "mean_difference": -0.253, "mean_absolute_difference_as_percent_of_the_mean_size": 3.9, "mean_absolute_difference_in_changes_between_members_as_percent_of_their_mean_size": 3.1}, "RPBE against r²SCAN+rVV10": {"on_each_member's_sign": {"agree": 3, "disagree": 0}, "on_each_pair's_order": {"agree": 3, "disagree": 0}, "mean_difference": -1.85, "mean_absolute_difference_as_percent_of_the_mean_size": 28.8, "mean_absolute_difference_in_changes_between_members_as_percent_of_their_mean_size": 7.9}}}, {"quantity": "the energy to take up the last ligand from another reagent, in eV", "methods_and_checks": ["A model of a step in thermal atomic layer etching. Materials and reagents are varied systematically, so this pair needn't be a known or workable etch. Each value is the energy of its equation's right side less the left, so a large positive one is a very unfavourable step. What isn't in square brackets is a gas. Each gas is the one written molecule, though some would condense or form dimers, as those of Al and Ga do strongly. Plane-wave PAW DFT, with no zero-point terms. Learned potentials proposed the structures, r²SCAN+rVV10 converged them, and any other method is a single point on those. RPBE has no dispersion term, so can put a state that dispersion binds, as it does a large adsorbed molecule, far too high. This sort missed our check against the temperatures at which chlorosilanes and TiCl₄ begin to etch fluoride powders, which tests only an order. Over 17 cases, the energy of an atom's whole removal from one flat face in r²SCAN+rVV10 put 28 of 38 like pairs (74%) in the measured order, where the mark was 75% and chance gives 50%. Those cases rest on seven slabs, and no other ligand or sort of surface was tested. With two or more ligands on the atom, one search alone can miss a far lower form. "], "members": [{"member": "1", "note": "[surface] + Ga(NMe₂)₃ → [Al with 1 NMe₂] + GaF(NMe₂)₂. Its own record lists a doubt.", "r²SCAN+rVV10": 0.23, "HSE06-D3(BJ)": 0.2, "rev-vdW-DF2": 0.22, "RPBE": 0.65, "ωB97M-V": 0.17}, {"member": "2", "note": "[Al with 1 NMe₂] + Ga(NMe₂)₃ → [Al with 2 NMe₂] + GaF(NMe₂)₂. With 2 NMe₂, 1 of the surface's own F has gone to a new site, and that state's energy includes this, on which the methods can differ much. Its own record lists a doubt.", "r²SCAN+rVV10": -0.02, "HSE06-D3(BJ)": -0.08, "rev-vdW-DF2": 0.01, "RPBE": 0.53, "ωB97M-V": -0.08}, {"member": "3", "note": "[Al with 2 NMe₂] + Ga(NMe₂)₃ → [Al with 3 NMe₂] + GaF(NMe₂)₂. With 2 NMe₂, 1 of the surface's own F has gone to a new site, and that state's energy includes this, on which the methods can differ much. With 3 NMe₂, 1 of the surface's own F has gone to a new site, and that state's energy includes this, on which the methods can differ much. Its own record lists a doubt.", "r²SCAN+rVV10": 0.85, "HSE06-D3(BJ)": 0.74, "rev-vdW-DF2": 0.65, "RPBE": 0.46, "ωB97M-V": 0.78}], "agreement": {"margin": 0.03, "all methods but RPBE": {"on_each_member's_sign": {"agree": 2, "disagree": 0, "too_close_to_tell": 1}, "on_each_pair's_order": {"agree": 3, "disagree": 0}}, "all methods": {"on_each_member's_sign": {"agree": 2, "disagree": 1}, "on_each_pair's_order": {"agree": 1, "disagree": 2}}, "HSE06-D3(BJ) against r²SCAN+rVV10": {"on_each_member's_sign": {"agree": 2, "disagree": 0, "too_close_to_tell": 1}, "on_each_pair's_order": {"agree": 3, "disagree": 0}, "mean_difference": -0.0667, "mean_absolute_difference_as_percent_of_the_mean_size": 18.2, "mean_absolute_difference_in_changes_between_members_as_percent_of_their_mean_size": 9.2}, "rev-vdW-DF2 against r²SCAN+rVV10": {"on_each_member's_sign": {"agree": 2, "disagree": 0, "too_close_to_tell": 1}, "on_each_pair's_order": {"agree": 3, "disagree": 0}, "mean_difference": -0.06, "mean_absolute_difference_as_percent_of_the_mean_size": 21.8, "mean_absolute_difference_in_changes_between_members_as_percent_of_their_mean_size": 26.4}, "ωB97M-V against r²SCAN+rVV10": {"on_each_member's_sign": {"agree": 2, "disagree": 0, "too_close_to_tell": 1}, "on_each_pair's_order": {"agree": 3, "disagree": 0}, "mean_difference": -0.0633, "mean_absolute_difference_as_percent_of_the_mean_size": 17.3, "mean_absolute_difference_in_changes_between_members_as_percent_of_their_mean_size": 1.1}, "RPBE against r²SCAN+rVV10": {"on_each_member's_sign": {"agree": 2, "disagree": 0, "too_close_to_tell": 1}, "on_each_pair's_order": {"agree": 1, "disagree": 2}, "mean_difference": 0.193, "mean_absolute_difference_as_percent_of_the_mean_size": 123.6, "mean_absolute_difference_in_changes_between_members_as_percent_of_their_mean_size": 108.0}}}, {"quantity": "the energy of the whole removal from this site by that reagent, in eV", "methods_and_checks": ["A model of a step in thermal atomic layer etching. Materials and reagents are varied systematically, so this pair needn't be a known or workable etch. Each value is the energy of its equation's right side less the left, so a large positive one is a very unfavourable step. What isn't in square brackets is a gas. Each gas is the one written molecule, though some would condense or form dimers, as those of Al and Ga do strongly. Plane-wave PAW DFT, with no zero-point terms. Learned potentials proposed the structures, r²SCAN+rVV10 converged them, and any other method is a single point on those. RPBE has no dispersion term, so can put a state that dispersion binds, as it does a large adsorbed molecule, far too high. This sort missed our check against the temperatures at which chlorosilanes and TiCl₄ begin to etch fluoride powders, which tests only an order. Over 17 cases, the energy of an atom's whole removal from one flat face in r²SCAN+rVV10 put 28 of 38 like pairs (74%) in the measured order, where the mark was 75% and chance gives 50%. Those cases rest on seven slabs, and no other ligand or sort of surface was tested. With two or more ligands on the atom, one search alone can miss a far lower form. "], "members": [{"member": "1", "note": "[surface] + Ga(NMe₂)₃ → [vacancy] + AlF₂(NMe₂) + GaF(NMe₂)₂. Its own record lists a doubt.", "r²SCAN+rVV10": 4.55, "HSE06-D3(BJ)": 4.08, "rev-vdW-DF2": 3.84, "RPBE": 2.44, "ωB97M-V": 4.37}, {"member": "2", "note": "[surface] + 2 Ga(NMe₂)₃ → [vacancy] + AlF(NMe₂)₂ + 2 GaF(NMe₂)₂. Its own record lists a doubt.", "r²SCAN+rVV10": 4.93, "HSE06-D3(BJ)": 4.45, "rev-vdW-DF2": 4.21, "RPBE": 2.71, "ωB97M-V": 4.76}, {"member": "3", "note": "[surface] + 3 Ga(NMe₂)₃ → [vacancy] + Al(NMe₂)₃ + 3 GaF(NMe₂)₂. Its own record lists a doubt.", "r²SCAN+rVV10": 5.36, "HSE06-D3(BJ)": 4.86, "rev-vdW-DF2": 4.63, "RPBE": 3.09, "ωB97M-V": 5.19}], "agreement": {"margin": 0.03, "all methods but RPBE": {"on_each_member's_sign": {"agree": 3, "disagree": 0}, "on_each_pair's_order": {"agree": 3, "disagree": 0}}, "all methods": {"on_each_member's_sign": {"agree": 3, "disagree": 0}, "on_each_pair's_order": {"agree": 3, "disagree": 0}}, "HSE06-D3(BJ) against r²SCAN+rVV10": {"on_each_member's_sign": {"agree": 3, "disagree": 0}, "on_each_pair's_order": {"agree": 3, "disagree": 0}, "mean_difference": -0.483, "mean_absolute_difference_as_percent_of_the_mean_size": 9.8, "mean_absolute_difference_in_changes_between_members_as_percent_of_their_mean_size": 3.7}, "rev-vdW-DF2 against r²SCAN+rVV10": {"on_each_member's_sign": {"agree": 3, "disagree": 0}, "on_each_pair's_order": {"agree": 3, "disagree": 0}, "mean_difference": -0.72, "mean_absolute_difference_as_percent_of_the_mean_size": 14.6, "mean_absolute_difference_in_changes_between_members_as_percent_of_their_mean_size": 2.5}, "ωB97M-V against r²SCAN+rVV10": {"on_each_member's_sign": {"agree": 3, "disagree": 0}, "on_each_pair's_order": {"agree": 3, "disagree": 0}, "mean_difference": -0.173, "mean_absolute_difference_as_percent_of_the_mean_size": 3.5, "mean_absolute_difference_in_changes_between_members_as_percent_of_their_mean_size": 1.2}, "RPBE against r²SCAN+rVV10": {"on_each_member's_sign": {"agree": 3, "disagree": 0}, "on_each_pair's_order": {"agree": 3, "disagree": 0}, "mean_difference": -2.2, "mean_absolute_difference_as_percent_of_the_mean_size": 44.5, "mean_absolute_difference_in_changes_between_members_as_percent_of_their_mean_size": 19.8}}}]}